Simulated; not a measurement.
{"formula": "Y5Au", "space_group": "C2/m", "property": "Bader charges", "method": {"name": "r²SCAN, with Bader's analysis of the density", "program": "our DFT code", "known_error": "In our tests on over 100 crystals, our DFT code's and VASP's mean charges of an element differed by 0.01 e in the median, and by about 0.3 e at most, in perchlorates, where our DFT code's match a calculation with all the electrons."}, "notes": ["A Bader charge is not an oxidation state: in a salt it's usually smaller, and in an alloy it also counts how the atoms share the space.", "Our own script averages the atoms' charges, and gives any maximum of the density on a bond between two like atoms of a non-metal or metalloid to those atoms.", "Electrons between the atoms, as in an electride, count as an atom's unless the density has a maximum there.", "The values leave out spin–orbit coupling.", "The remaining notes are on the crystal's structure and ground state.", "r²SCAN can give a metal moments that are too large, or that the real one lacks, and can choose the wrong order."], "caution": "Some of these results are doubtful; see the notes after them.", "values": {"mean_charges_e": {"Y": null, "Au": -2.38}, "mean_basin_volumes_Å3": {"Y": 27.5, "Au": 37.4}, "electrons_outside_the_atoms_per_formula_unit": null}, "structure": {"cell": {"a": 12.313, "b": 3.687, "c": 8.662, "beta": 113.15}, "sites": [["Y", "2a", 0, 0, 0], ["Y", "4i", 0.3286, 0, 0.2038], ["Y", "4i", 0.3642, 0, 0.6318], ["Au", "2c", 0, 0, 0.5]], "relaxed_in": "r²SCAN", "starting_structure": "a calculated one from the Alexandria database"}, "ground_state": {"method": "r²SCAN", "program": "our DFT code", "energy_above_hull_meV_per_atom": 96, "magnetic_order": "ferromagnetic", "kind_of_order_is_decided_in_this_method": false}, "notes_on_the_results": {"notes": ["The density has maxima away from the nuclei, whose 0.59 electrons per formula unit belong to no atom.", "Some are so faint that a small change of the density could remove them. Y has +0.59 e with them and about +0.48 without, so its charge is not settled.", "The basins leave out 3% of the cell, where the density is under 0.001 electrons per bohr³ or belongs to no atom.", "The remaining notes are on the crystal's structure and ground state.", "The magnetic order is undecided, since a rougher run with opposed spins, which are slight within the atomic spheres, ended near or below parallel spins and wasn't followed up."]}, "run_times": {"this_property": ["Our DFT code, r²SCAN single point with Bader charges, 2 runs (6 atoms, 600 k-points, spin-polarised): 95 s to 1.7 min each on 16 vCPUs (Intel Xeon)."]}}